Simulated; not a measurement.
{"formula": "Tl3CaMn2Cl9", "space_group": "P-3m1", "property": "magnetocrystalline anisotropy and orbital moments", "method": {"name": "r²SCAN with spin–orbit coupling, in the projected form, by second variation", "program": "dft", "known_error": "On insulators with first-row d³ or high-spin d⁵ ions in our tests, it missed the measured anisotropy by up to 0.35 meV per magnetic atom. On eight of those in the DFT code, second variation missed by up to 0.13 meV, which was half of that crystal's measured value, and gave the wrong sign for one with a tiny anisotropy. r²SCAN has no unique form for spins that can tilt. On 60 random magnets with small cells, in the DFT code but with older PAW data and coarser k-meshes, the spin–orbit part in its multicollinear form, which we trust less, differed from the projected form's by a median of 21%, and had the other sign for 6. In the projected form, second variation came within 10% of self-consistent runs for 56 of the 58 of those that had both."}, "notes": ["In the calculated order, spins are opposed in all of the Mn–Mn pairs at 5.04 Å and in none at 7.18 Å. The real crystal's pattern can be another.", "The anisotropy is for 0 K, and includes the dipolar energy. We haven't tested the orbital moments against measurements.", "An element's sites are numbered as they come in the structure.", "The remaining notes are on the crystal's structure and ground state.", "In our tests on five chlorides and bromides, the gap in r²SCAN with a U was up to 1.5 eV too narrow.", "With spin–orbit coupling a gap in r²SCAN+U+rVV10 is usually too narrow, so it needn't be nearer the real one than the gap without.", "r²SCAN+U+rVV10 can choose the wrong magnetic order, or give one to a crystal that really has none."], "caution": "Some of these results are doubtful; see the notes after them.", "values": {"anisotropy_constant_MJ_per_m3": -0.0078, "anisotropy_energy_meV_per_magnetic_atom": -0.0096, "easy_plane_at_right_angles_to": "c", "direction_is_clear_of_the_known_error": false, "orbital_moments_μB": {"spins along c": {"Mn": 0.005}, "spins along a": {"Mn": 0.005}}}, "structure": {"cell": {"a": 7.179, "c": 8.884}, "sites": [["Tl", "1a", 0, 0, 0], ["Tl", "2d", "1/3", "2/3", 0.3125], ["Ca", "1b", 0, 0, 0.5], ["Mn", "2d", "1/3", "2/3", 0.8383], ["Cl", "3e", 0.5, 0, 0], ["Cl", "6i", 0.1705, 0.8295, 0.6781]], "relaxed_in": "r²SCAN+U+rVV10 (U = 1.7 eV on Mn)", "starting_structure": "a calculated one from the Alexandria database"}, "ground_state": {"method": "r²SCAN+U+rVV10", "program": "dft", "energy_above_hull_meV_per_atom": 31, "magnetic_order": "antiferromagnetic"}, "notes_on_the_results": {"notes": ["Spin–orbit coupling is added to the collinear state by second variation. In r²SCAN the spin moments within atomic spheres are Mn ±4.38, Cl2 ±0.03 μB. This calculation leaves out the U, so its moments and gap differ from the ground state's. Without spin–orbit coupling, and on a rough k-mesh, the gap is about 3.7 eV.", "The spins come out lying in the plane at right angles to c. Along c they cost 0.0096 meV per magnetic atom more, so K = −0.0078 MJ/m³. K is less than semilocal functionals usually miss by in an insulator, so which direction is easier isn't settled.", "In meV per magnetic atom, the energy along a less that along c is made of +0.0018 from spin–orbit coupling in second variation and −0.0114 from the dipolar fields between the atoms (without a sample's shape). Half the change in each element's spin–orbit energy is Tl +0.0001, Ca +0.0000, Mn +0.0009, Cl +0.0008. That splits what two elements cause together equally between them, and would add up to the first part if second order were exact.", "Orbital moments are means over a site's atoms, projected on orthogonalised (Löwdin) atomic orbitals, in second variation, and positive where parallel to the atom's spin.", "The dipolar part is summed over the spin density of the run without spin–orbit coupling. It leaves out each atom's field on itself, taking an atom to be all the points that lie nearest to it. With touching spheres as the atoms, it would be −0.0112 meV per magnetic atom, in place of −0.0114.", "In its projected form, r²SCAN sees the spin density only along the direction that is being tested, so a tilt of the spins away from that direction has no exchange field.", "The finest k-mesh has 288 points, with a smearing of 0.05 eV. The directions are compared by their free energies at that smearing. The PAW data and the cutoff, of 528 eV, are the defaults of the DFT code.", "The remaining notes are on the crystal's structure and ground state.", "In rougher runs, whose k-points may differ, another magnetic order lies only 0.3 meV per Mn above the one that is given, and has a gap in r²SCAN+U+rVV10 that is about 0.3 eV narrower."]}, "run_times": {"this_property": ["r²SCAN single point (15 atoms, 36 k-points, spin-polarised): 20 s on 4 vCPUs (Intel Xeon).", "NumPy and SciPy, dipolar sum over the spin density: 16 s on 4 vCPUs (Intel Xeon).", "r²SCAN single point with force-theorem magnetic anisotropy, continued from the converged state, 2 runs (15 atoms, 36 k-points, spin-polarised): 57 s and 2.0 min (288-point k-mesh for the non-self-consistent bands) on 4 vCPUs (Intel Xeon).", "Together these used 14 vCPU-minutes."]}}